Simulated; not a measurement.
{"material": "amorphous SiO₂/largely crystalline HfO₂ with an oxide layer of 50% Ac and 50% P", "family": "dipole layers between amorphous silica and largely crystalline hafnia", "design": {"dopant": "P", "codopant": "Ac", "share": 50}, "added_cations_1e14_per_cm2": {"Ac": 3.63, "P": 3.63}, "method": "Learned potentials made this structure. NEP89 quenched the two films, and PET-MAD relaxed them, and then, with every mass set to 25 u, melted the middle of the stack at 5000 K, held it at 3200 K for 4.5 ps, cooled it to 1400 K in 9 ps and then to 100 K, and relaxed it. r²SCAN at 500 eV (PAW, Γ point, dipole correction) then relaxed it for up to 12 steps, towards 0.12 eV/Å. Atoms tagged 0 stayed where the potentials put them, and those tagged 2 moved as one body. The undoped stacks' and crystalline oxides' values were calculated beforehand in the DFT code, with the same PAW files. A threshold shift is the vacuum step of a blank, which is the same stack with a layer of HfO₂, less this stack's. In trials with P alone, no chain of bonds joined the silica to the hafnia in 3 of 16 cells. The shift of such a cell is that of two separate faces with the oxide between them, and not of a bonded gate stack.", "check_against_measurements": "This method missed its check: for six elements, differences between mean shifts were 0.32 V off, where 0.25 was allowed and predicting no change gives 0.44. That supports a large change's direction, and not its size. The other quantities are unchecked. No measured shift was compared for Ac. No measured shift was compared for P.", "limits": "There is no silicon channel, gate metal or fixed charge, and the layer was put at the interface by hand. The potentials have no explicit long-range electrostatics. PET-MAD's energies favour large dipoles more than r²SCAN's do, so it probably exaggerates differences between layers. The slab's free faces can set its gap. The melt's height is fixed by an assumed volume for each oxide, which the added thickness mostly repeats.", "note": "This is one small glass. Its step scatters from glass to glass by 0.6 to 1.2 V, depending on the layer, so only the mean of many is a prediction. A state's shares are as the DFT code divides it among the atoms, and another division would give other shares.", "zero_of_the_shifts": "The blank only adds HfO₂ to HfO₂, which should shift nothing, yet its vacuum step lies 0.26 ± 0.05 V from that of the stack with no layer, for an unknown cause. So the zero of these shifts is unsure by about that much, and those from the blank were mostly more negative than the measured ones.", "threshold_shift_of_all_cells_V": {"mean": -0.328, "standard_error": 0.091, "cells": 127, "mean_from_the_stack_with_no_layer": -0.067}, "r2SCAN": {"vacuum_step_hafnia_less_silica_eV": -2.981, "slab_gap_eV": 3.108, "highest_filled_state_shares": {"Si": 0.04, "O": 0.95, "Hf": 0.0, "P": 0.0, "Ac": 0.01}, "lowest_empty_state_shares": {"Si": 0.0, "O": 0.39, "Hf": 0.61, "P": 0.0, "Ac": 0.0}, "threshold_shift_V": 1.186, "largest_force_left_eV_per_angstrom": 0.566, "dopants": {"Ac": {"effective_coordination_number": 5.9, "oxygen_bond_angstrom": 2.542, "share_of_its_oxygens_on_Si": 0.14, "share_of_its_oxygens_on_Hf": 0.43}, "P": {"effective_coordination_number": 3.87, "oxygen_bond_angstrom": 1.538, "share_of_its_oxygens_on_Si": 0.06, "share_of_its_oxygens_on_Hf": 0.44}}, "Si_O_Si_bridges": 46, "oxygens_on_one_Si": 4, "O_O_bonds": 0}, "structure_from_the_learned_potentials": {"cell_angstrom": [10.5, 10.5, 30.0], "elements": "Si O O Si O O Si O O O O O O O O O O O Si Si O Si O O O O Si Si O O Si O O Si Si O Si O Si Si O O O O Si Si O O O O O O O Si Si O O O Si Si Si O O Si O O O Si O O O Si O O O O Hf O O O O Hf O O O O Hf O O O O O O Hf O Hf O O Hf O O O O Hf Hf Hf Hf Hf O Hf Hf Hf Hf O Hf Hf Hf O Hf O O O O Hf O Hf O O O O O O O O O O Hf O O Hf O Hf O O P O O O O O O P O Ac Ac O O O Ac O O O Ac O P P O O", "tags": "001001101000110110010000100110111011001001111000011011011100100101110101111211211112112222121222212212221121211121221122111221112212122211222112111111111111111111111111", "positions_angstrom": [[9.808, 4.388, 5.97], [6.827, 3.411, 7.764], [8.473, 5.756, 11.666], [0.954, 9.727, 6.418], [6.502, 7.398, 5.422], [4.683, 6.547, 9.987], [2.951, 4.473, 9.09], [2.878, 5.903, 8.326], [8.605, 7.516, 9.765], [0.759, 0.532, 5.432], [5.803, 4.938, 5.974], [9.678, 7.114, 7.426], [5.029, 4.91, 12.233], [4.256, 10.363, 11.157], [9.866, 4.404, 7.585], [3.395, 8.572, 9.173], [8.552, 1.735, 11.678], [4.779, 7.23, 7.259], [6.358, 0.833, 6.406], [8.407, 0.265, 11.012], [8.28, 4.0, 5.576], [10.03, 7.358, 5.863], [0.396, 3.266, 5.478], [7.738, 0.859, 7.305], [6.379, 3.907, 10.303], [0.888, 8.255, 5.737], [6.811, 3.658, 6.168], [9.559, 6.609, 10.769], [1.654, 9.748, 10.809], [4.859, 0.7, 7.122], [0.05, 4.208, 9.021], [3.278, 6.827, 12.352], [5.406, 2.133, 12.018], [3.263, 0.778, 7.556], [5.788, 3.163, 8.993], [2.994, 4.715, 10.69], [3.914, 7.117, 8.602], [10.159, 9.804, 7.44], [5.54, 0.88, 10.951], [6.037, 6.415, 6.617], [4.265, 3.652, 8.583], [9.944, 3.752, 12.58], [5.708, 1.595, 9.495], [1.576, 3.736, 8.756], [4.006, 5.844, 11.342], [0.844, 1.93, 6.283], [7.196, 6.24, 7.776], [6.655, 10.052, 5.425], [10.175, 5.834, 5.296], [0.631, 1.428, 11.863], [10.405, 5.594, 9.819], [2.39, 1.992, 6.846], [0.054, 7.326, 11.76], [0.58, 10.259, 11.935], [7.415, 8.677, 5.819], [9.513, 9.833, 11.737], [9.956, 3.065, 10.006], [3.077, 0.74, 9.149], [9.21, 0.554, 7.952], [8.287, 7.394, 8.194], [9.963, 2.518, 11.518], [6.299, 2.237, 5.561], [8.869, 8.301, 5.175], [3.08, 9.896, 10.07], [10.222, 1.77, 7.482], [7.276, 3.781, 12.868], [6.839, 10.412, 11.172], [6.005, 3.681, 11.874], [7.6, 8.695, 7.462], [8.925, 0.354, 9.497], [2.43, 9.941, 7.086], [8.616, 4.675, 12.836], [6.394, 0.238, 21.124], [2.807, 7.482, 17.477], [6.26, 5.772, 21.177], [6.314, 9.039, 24.814], [6.185, 4.355, 19.64], [5.062, 8.372, 19.764], [2.816, 9.041, 24.816], [9.722, 2.705, 20.624], [10.038, 7.924, 20.769], [9.706, 9.418, 19.502], [0.719, 6.702, 16.256], [4.561, 6.636, 22.811], [4.588, 5.658, 19.116], [4.926, 0.522, 19.054], [4.559, 2.638, 24.388], [9.812, 6.6, 24.773], [1.063, 9.36, 23.003], [2.813, 3.787, 24.825], [7.936, 8.289, 19.563], [6.31, 1.345, 24.759], [5.744, 9.462, 14.797], [2.813, 10.476, 23.282], [1.055, 1.39, 22.803], [6.315, 10.476, 23.286], [4.559, 1.385, 22.802], [9.599, 2.117, 16.774], [9.814, 10.48, 23.289], [9.814, 9.043, 24.82], [9.873, 5.443, 21.186], [4.564, 9.358, 22.997], [8.063, 1.389, 22.806], [4.564, 7.892, 24.392], [0.862, 1.613, 20.709], [8.04, 1.736, 20.642], [1.06, 2.638, 24.393], [2.969, 4.376, 18.707], [6.308, 3.787, 24.815], [1.054, 6.588, 20.729], [8.262, 6.57, 20.652], [7.72, 2.462, 16.904], [8.066, 7.892, 24.393], [2.555, 7.936, 20.516], [6.311, 5.227, 23.292], [2.812, 5.227, 23.298], [4.279, 6.856, 20.716], [6.39, 2.909, 21.1], [1.064, 7.894, 24.398], [9.811, 1.348, 24.763], [0.577, 8.282, 18.269], [4.308, 3.185, 19.585], [8.156, 6.578, 16.448], [9.813, 5.23, 23.299], [8.066, 6.638, 22.81], [0.897, 1.943, 17.457], [9.832, 0.148, 21.152], [8.219, 0.327, 19.084], [8.064, 4.112, 23.006], [8.067, 9.361, 23.0], [2.734, 5.335, 21.034], [2.813, 6.599, 24.769], [4.367, 0.024, 16.525], [2.809, 1.345, 24.753], [1.062, 4.114, 23.011], [6.316, 6.596, 24.763], [6.452, 9.665, 19.259], [0.655, 0.456, 18.99], [4.558, 4.109, 23.0], [8.061, 2.641, 24.392], [9.81, 3.789, 24.825], [4.714, 1.575, 20.714], [2.826, 0.704, 20.981], [1.059, 6.641, 22.815], [5.812, 10.181, 16.125], [1.826, 0.595, 16.512], [7.466, 4.16, 16.01], [4.138, 4.333, 16.926], [3.374, 2.726, 14.998], [1.883, 3.702, 16.809], [6.347, 9.237, 17.236], [7.745, 5.616, 15.417], [7.82, 5.353, 19.21], [1.337, 7.117, 13.689], [3.074, 0.195, 14.397], [1.337, 5.917, 18.673], [1.117, 9.742, 13.352], [2.915, 5.242, 14.985], [2.948, 9.726, 18.546], [1.672, 2.841, 19.233], [3.05, 8.41, 14.763], [8.893, 5.339, 14.318], [4.683, 7.088, 15.606], [6.498, 5.968, 14.612], [3.107, 3.964, 15.787], [1.308, 7.086, 17.556], [7.216, 2.739, 18.763], [6.674, 0.966, 16.09]]}, "structure_after_r2SCAN": {"cell_angstrom": [10.5, 10.5, 30.0], "elements": "Si O O Si O O Si O O O O O O O O O O O Si Si O Si O O O O Si Si O O Si O O Si Si O Si O Si Si O O O O Si Si O O O O O O O Si Si O O O Si Si Si O O Si O O O Si O O O Si O O O O Hf O O O O Hf O O O O Hf O O O O O O Hf O Hf O O Hf O O O O Hf Hf Hf Hf Hf O Hf Hf Hf Hf O Hf Hf Hf O Hf O O O O Hf O Hf O O O O O O O O O O Hf O O Hf O Hf O O P O O O O O O P O Ac Ac O O O Ac O O O Ac O P P O O", "tags": "001001101000110110010000100110111011001001111000011011011100100101110101111211211112112222121222212212221121211121221122111221112212122211222112111111111111111111111111", "positions_angstrom": [[9.808, 4.388, 5.97], [6.827, 3.411, 7.764], [8.544, 5.804, 11.6], [0.954, 9.727, 6.418], [6.502, 7.398, 5.422], [4.765, 6.517, 9.906], [2.957, 4.483, 9.106], [2.878, 5.903, 8.326], [8.654, 7.566, 9.754], [0.759, 0.532, 5.432], [5.803, 4.938, 5.974], [9.678, 7.114, 7.426], [5.062, 4.92, 12.182], [4.335, 10.386, 11.146], [9.866, 4.404, 7.585], [3.423, 8.574, 9.193], [8.615, 1.796, 11.678], [4.779, 7.23, 7.259], [6.358, 0.833, 6.406], [8.495, 0.317, 11.04], [8.28, 4.0, 5.576], [10.03, 7.358, 5.863], [0.396, 3.266, 5.478], [7.738, 0.859, 7.305], [6.41, 3.902, 10.282], [0.888, 8.255, 5.737], [6.811, 3.658, 6.168], [9.652, 6.694, 10.763], [1.734, 9.788, 10.856], [4.859, 0.7, 7.122], [0.068, 4.297, 9.016], [3.469, 7.022, 12.204], [5.446, 2.143, 12.031], [3.263, 0.778, 7.556], [5.791, 3.169, 8.985], [3.02, 4.772, 10.695], [3.914, 7.117, 8.602], [10.159, 9.804, 7.44], [5.623, 0.895, 10.942], [6.037, 6.415, 6.617], [4.265, 3.652, 8.583], [9.993, 3.812, 12.598], [5.744, 1.598, 9.489], [1.576, 3.743, 8.793], [4.085, 5.888, 11.288], [0.844, 1.93, 6.283], [7.196, 6.24, 7.776], [6.655, 10.052, 5.425], [10.175, 5.834, 5.296], [0.728, 1.605, 11.695], [10.511, 5.708, 9.783], [2.39, 1.992, 6.846], [0.11, 7.39, 11.806], [0.699, 10.467, 11.933], [7.415, 8.677, 5.819], [9.651, 9.96, 11.784], [9.869, 3.215, 9.99], [3.101, 0.742, 9.15], [9.21, 0.554, 7.952], [8.287, 7.394, 8.194], [9.986, 2.633, 11.476], [6.299, 2.237, 5.561], [8.869, 8.301, 5.175], [3.141, 9.907, 10.08], [10.222, 1.77, 7.482], [7.356, 3.814, 12.793], [6.926, 10.45, 11.21], [6.053, 3.707, 11.854], [7.6, 8.695, 7.462], [8.958, 0.373, 9.507], [2.43, 9.941, 7.086], [8.668, 4.751, 12.788], [7.046, 0.963, 21.033], [3.325, 8.085, 17.279], [6.886, 6.436, 21.116], [6.936, 9.769, 24.745], [6.813, 5.048, 19.557], [5.855, 9.077, 20.03], [3.437, 9.772, 24.747], [10.363, 3.392, 20.604], [10.677, 8.654, 20.725], [10.348, 10.111, 19.424], [1.098, 7.267, 16.277], [5.182, 7.366, 22.743], [5.174, 6.334, 19.04], [5.557, 1.198, 18.946], [5.18, 3.369, 24.319], [10.434, 7.33, 24.704], [1.684, 10.091, 22.934], [3.434, 4.517, 24.756], [8.609, 8.992, 19.434], [6.931, 2.076, 24.69], [6.471, 9.763, 14.786], [3.434, 11.206, 23.214], [1.676, 2.121, 22.734], [6.936, 11.207, 23.217], [5.18, 2.116, 22.733], [10.206, 2.645, 16.714], [10.435, 11.21, 23.22], [10.436, 9.774, 24.752], [10.485, 6.178, 21.12], [5.185, 10.089, 22.928], [8.684, 2.12, 22.738], [5.186, 8.623, 24.324], [1.5, 2.291, 20.621], [8.657, 2.452, 20.572], [1.681, 3.368, 24.324], [3.577, 5.019, 18.571], [6.929, 4.517, 24.747], [1.687, 7.306, 20.644], [8.875, 7.288, 20.57], [8.336, 2.686, 17.049], [8.687, 8.623, 24.324], [3.215, 8.603, 20.346], [6.932, 5.957, 23.223], [3.433, 5.958, 23.229], [4.911, 7.518, 20.652], [6.984, 3.626, 21.063], [1.685, 8.625, 24.329], [10.432, 2.078, 24.694], [1.175, 8.917, 18.226], [4.942, 3.854, 19.468], [7.706, 6.781, 16.172], [10.434, 5.96, 23.23], [8.687, 7.369, 22.742], [1.503, 2.562, 17.377], [10.417, 0.847, 21.075], [8.824, 1.039, 18.909], [8.685, 4.843, 22.937], [8.688, 10.092, 22.931], [3.333, 6.058, 21.056], [3.434, 7.33, 24.7], [4.945, 0.683, 16.195], [3.43, 2.075, 24.685], [1.683, 4.844, 22.942], [6.937, 7.327, 24.694], [7.059, 10.312, 19.17], [1.304, 1.104, 18.935], [5.179, 4.84, 22.932], [8.682, 3.371, 24.324], [10.431, 4.52, 24.756], [5.34, 2.258, 20.61], [3.463, 1.416, 20.943], [1.68, 7.371, 22.746], [6.336, 10.551, 16.052], [2.404, 1.188, 16.464], [7.719, 4.239, 16.072], [4.636, 4.975, 16.8], [3.84, 3.307, 14.916], [2.412, 4.313, 16.75], [6.452, 9.594, 17.316], [7.62, 5.586, 15.28], [8.437, 6.083, 19.141], [1.68, 7.576, 13.614], [3.436, 0.733, 14.142], [1.948, 6.556, 18.629], [1.298, 10.152, 13.381], [3.288, 5.823, 14.896], [3.598, 10.358, 18.293], [2.294, 3.5, 19.164], [3.541, 8.978, 14.519], [8.848, 5.479, 14.26], [5.227, 7.585, 15.366], [6.349, 5.625, 14.48], [3.596, 4.566, 15.664], [1.845, 7.698, 17.475], [7.903, 3.424, 18.82], [7.435, 1.125, 16.232]]}, "run_times": ["melt and quench of 2 cells with the learned potential PET-MAD, 64 runs (168 atoms): 2,144 to 7,727 s each on 4 vCPUs (AMD EPYC, Intel Xeon).", "r²SCAN relaxation, 127 runs (168 atoms): 392 to 2,006 s each on 16 vCPUs (AMD EPYC, Intel Xeon).", "HSE06 single point, 4 runs (168 atoms): 931 to 1,715 s each on 16 vCPUs (AMD EPYC, Intel Xeon)."]}